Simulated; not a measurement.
{"formula": "Y3Mg4Pd4", "space_group": "Immm", "property": "orbital make-up of the electronic states", "method": {"name": "r²SCAN, with Löwdin's projections of the states", "program": "our DFT code", "known_error": "In our tests on 61 crystals, our DFT code and VASP agreed within 0.05 eV on a centre and 1 point on a share nine times in ten, but another choice of orbitals often changes a share by 10 to 60% of itself, and typically moves a centre by 0.1 eV, or by 0.3 for an early metal's d and 0.7 for a metal's p."}, "notes": ["Our DFT code projects the states on free atoms' orbitals, made orthogonal by Löwdin's method, and our own script averages over energy, so counts and shares are approximate.", "A shell's centre is the mean energy of the middle 80% of its filled states, over all its element's atoms, and its marks are the means around their 10% and 90% points. Its count includes its share of the bonds, so a formally empty shell has one too.", "Energies are from the Fermi level, and states are counted down to −12 eV, or −17 for Y 4d. A shell may have gaps between its marks, so its centre is a mean and needn't be a level. Weight in a distant band can pull a mark far out, and the centre too.", "Densities of states are of both spins, and are converged to about 5%, except beside narrow peaks and in dips. Those at the Fermi level are averaged over about 0.1 eV, so beside a steep edge they take in its tail.", "The d shell of Y is wide enough to take in part of the neighbours' states, so its weight in the filled states and at the Fermi level can be too high."], "caution": "Some of these results are doubtful; see the notes after them.", "values": {"filled_shells": {"Y 4d": {"electrons_per_atom": 2.1, "centre_eV": -2.16, "lower_mark_eV": -4.2, "upper_mark_eV": -0.2}, "Pd 4d": {"electrons_per_atom": 9.5, "centre_eV": -3.39, "lower_mark_eV": -4.1, "upper_mark_eV": -2.6}}, "states_at_the_fermi_level_per_eV_per_atom": 0.52, "mean_states_per_eV_per_atom_in_ranges_from_the_fermi_level": {"−1.5 to 0 eV": 0.41, "−0.3 to 0 eV": 0.55, "0 to 0.3 eV": 0.56, "0 to 1.5 eV": 0.63}, "shares_at_the_fermi_level_percent": {"Y 4d": 49, "Pd 4d": 8, "the rest": 43}, "states_at_the_fermi_level_per_eV_per_atom_of_its_element": {"Y 4d": 0.95, "Pd 4d": 0.11}}, "structure": {"cell": {"a": 3.915, "b": 8.042, "c": 14.749}, "sites": [["Y", "2a", 0, 0, 0], ["Y", "4j", 0.5, 0, 0.3849], ["Mg", "8l", 0, 0.309, 0.3279], ["Pd", "4h", 0, 0.1915, 0.5], ["Pd", "4i", 0, 0, 0.2348]], "relaxed_in": "r²SCAN", "starting_structure": "a calculated one from the Alexandria database"}, "ground_state": {"method": "r²SCAN", "program": "our DFT code", "energy_above_hull_meV_per_atom": 44, "magnetic_order": "none"}, "notes_on_the_results": {"notes": ["Within 1.5 eV of the Fermi level the density of states, per eV and atom and averaged over about 0.1 eV, is highest (0.80) at +0.70 eV. Within 1.5 eV of the Fermi level it is lowest (0.32) at −1.15 eV.", "The rest of the states lies in shells that aren't named, such as most elements' outer s, or in no orbital, as between the atoms. At the Fermi level it is so large that the named shells are a poor description. Most metals' empty p shells aren't projected on, so their neighbours' counts and shares take in part of that weight."]}, "run_times": {"this_property": ["Our DFT code, r²SCAN single point with density of states (11 atoms, 9×9×9 k-mesh, 17×17×17 k-mesh for the density of states): 69 s on 16 vCPUs (AMD EPYC)."]}}